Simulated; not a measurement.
{"formula": "YIn3Te6", "space_group": "P2_1/m", "property": "orbital make-up of the electronic states", "method": {"name": "r²SCAN+rVV10, with Löwdin's projections of the states", "program": "our DFT code", "known_error": "In our tests on 61 crystals, our DFT code and VASP agreed within 0.05 eV on a centre and 1 point on a share nine times in ten, but another choice of orbitals often changes a share by 10 to 60% of itself, and typically moves a centre by 0.1 eV, or by 0.3 for an early metal's d and 0.7 for a metal's p."}, "notes": ["Our DFT code projects the states on free atoms' orbitals, made orthogonal by Löwdin's method, and our own script averages over energy, so counts and shares are approximate.", "A shell's centre is the mean energy of the middle 80% of its filled states, over all its element's atoms, and its marks are the means around their 10% and 90% points. Its count includes its share of the bonds, so a formally empty shell has one too.", "Energies are from the valence-band top, and states are counted down to −17 eV. A shell may have gaps between its marks, so its centre is a mean and needn't be a level. Weight in a distant band can pull a mark far out, and the centre too.", "The shares of the highest filled and the lowest empty state are means over any states that are degenerate with them. Those within 0.3 eV can differ, since a flatter band nearby can outweigh that state.", "The rest of the states lies in shells that aren't named, such as most elements' outer s, or in no orbital, as between the atoms. Most metals' empty p shells aren't projected on, so their neighbours' counts and shares take in part of that weight.", "The d shell of Y is wide enough to take in part of the neighbours' states, so its weight in the filled states can be too high.", "These states are calculated without spin–orbit coupling, which would split In 5p and Te 5p."], "caution": "The crystal's structure or ground state is in some doubt; see the notes after the results.", "structure": {"cell": {"a": 12.147, "b": 4.324, "c": 12.689, "beta": 111.62}, "sites": [["Y", "2e", 0.2038, 0.25, 0.0481], ["In", "2e", 0.3356, 0.25, 0.4386], ["In", "2e", 0.5977, 0.25, 0.1699], ["In", "2e", 0.9726, 0.25, 0.704], ["Te", "2e", 0.1072, 0.25, 0.459], ["Te", "2e", 0.2325, 0.25, 0.799], ["Te", "2e", 0.5616, 0.25, 0.3943], ["Te", "2e", 0.593, 0.25, 0.9325], ["Te", "2e", 0.7579, 0.25, 0.7503], ["Te", "2e", 0.9675, 0.25, 0.1002]], "relaxed_in": "r²SCAN+rVV10", "starting_structure": "a calculated one from the Alexandria database"}, "values": {"filled_shells": {"Y 4d": {"electrons_per_atom": 1.9, "centre_eV": null, "lower_mark_eV": null, "upper_mark_eV": -0.6}, "In 5s": {"electrons_per_atom": 1.1, "centre_eV": -5.87, "lower_mark_eV": -10.5, "upper_mark_eV": -2.8}, "In 5p": {"electrons_per_atom": 1.7, "centre_eV": null, "lower_mark_eV": null, "upper_mark_eV": -1.5}, "Te 5s": {"electrons_per_atom": 1.7, "centre_eV": -10.96, "lower_mark_eV": -11.9, "upper_mark_eV": -7.6}, "Te 5p": {"electrons_per_atom": 4.4, "centre_eV": -2.39, "lower_mark_eV": -5.1, "upper_mark_eV": -0.7}}, "shares_within_0.3_eV_of_the_valence_band_top_percent": {"Te 5p": 84, "Y 4d": 6, "In 5p": 4, "In 5s": 2, "Te 5s": 1, "the rest": 2}, "shares_within_0.3_eV_of_the_conduction_band_bottom_percent": {"Te 5p": 45, "In 5s": 35, "Y 4d": 5, "In 5p": 5, "Te 5s": 3, "the rest": 7}, "shares_of_the_highest_filled_state_percent": {"Te 5p": 83, "Y 4d": 7, "In 5p": 4, "In 5s": 2, "Te 5s": 1, "the rest": 2}, "shares_of_the_lowest_empty_state_percent": {"In 5s": 42, "Te 5p": 30, "Te 5s": 16, "In 5p": 6, "Y 4d": 1, "the rest": 6}}, "ground_state": {"method": "r²SCAN+rVV10", "program": "our DFT code", "energy_above_hull_meV_per_atom": 80, "magnetic_order": "none"}, "notes_on_the_results": {"notes": ["Part of Y 4d lies far down, among the s bands, which pull its lower mark down to −9.2 eV, and can pull its centre too, which comes out at −2.65 eV, so neither is given as a value.", "Part of In 5p lies far down, among the s bands, which pull its lower mark down to −11.4 eV, and can pull its centre too, which comes out at −4.96 eV, so neither is given as a value.", "The remaining notes are on the crystal's structure and ground state.", "The ground state's band edges weren't searched for again with spin–orbit coupling, so its gap with that may be too wide.", "In r²SCAN+rVV10, a gap as narrow as this crystal's is often half the real one, or less."]}, "run_times": {"this_property": ["Our DFT code, r²SCAN+rVV10 single point with density of states (20 atoms, 63 k-points, 325-point k-mesh for the density of states): 2.6 min on 16 vCPUs (Intel Xeon)."]}}